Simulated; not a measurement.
{"formula": "NiPd(NH3)4(C2O4)2·4H2O", "space_group": "I222", "property": "band gap", "method": {"name": "HSE06, without phonons or spin–orbit coupling", "program": "dft", "known_error": "In our tests on 44 magnetic insulators of 3d metals, HSE06 missed the measured gap, mostly an edge of absorption, by 0.7 eV on average, and was usually too wide."}, "notes": ["The least direct gap is taken within one spin.", "Excitations within a partly filled d shell can absorb light far below this gap.", "Coordinates of k are in the reciprocal axes of the conventional cell.", "The remaining notes are on the crystal's structure and ground state.", "r²SCAN+U+rVV10 can choose the wrong magnetic order, or give one to a crystal that really has none."], "caution": "The crystal's structure or ground state is in some doubt; see the notes after the results.", "structure": {"cell": {"a": 7.108, "b": 7.07, "c": 14.952}, "sites": [["N", "8k", 0.002, 0.2084, 0.5954], ["H", "8k", 0.001, 0.3605, 0.9454], ["H", "8k", 0.0121, 0.1496, 0.6576], ["H", "8k", 0.1102, 0.4969, 0.1885], ["H", "8k", 0.1166, 0.2905, 0.4059], ["H", "8k", 0.1142, 0.2978, 0.5885], ["Ni", "2a", 0, 0, 0], ["Pd", "2c", 0, 0, 0.5], ["C", "8k", 0.1096, 0.0034, 0.8205], ["O", "4g", 0, 0.2838, 0], ["O", "4j", 0, 0.5, 0.1487], ["O", "8k", 0.1882, 0.0098, 0.7466], ["O", "8k", 0.1891, 0.0023, 0.8966]], "relaxed_in": "r²SCAN+U+rVV10 (U = 2.4 eV on Ni)", "starting_structure": "a calculated one from the Materials Project"}, "values": {"band_gap_eV": 4.96, "gap_type": "indirect", "valence_top_at": "Γ", "conduction_bottom_at": "zone-boundary point k = (0, 0.5, 0.5)", "least_direct_gap_eV": 4.99, "least_direct_gap_at": "zone-boundary point k = (0, 0.5, 0.5)", "sizes_of_the_largest_moments_within_atomic_spheres_μB": {"Ni": 1.73}}, "ground_state": {"method": "r²SCAN+U+rVV10", "program": "dft", "energy_above_hull_meV_per_atom": 50, "band_gap_eV": 3.54, "magnetic_order": "ferromagnetic", "kind_of_order_is_decided_in_this_method": false}, "notes_on_the_results": {"notes": ["Both edges belong to the majority spin.", "The remaining notes are on the crystal's structure and ground state.", "The magnetic order is undecided, since the lowest states are too close to rank with confidence. The spins lie 7.1 Å or more apart and hardly couple, so they would be paramagnetic at all but the lowest temperatures."]}, "run_times": {"this_property": ["HSE06 single point with band energies (42 atoms, 16 k-points, bands at 3 k-points, spin-polarised): 61 s on 16 vCPUs (AMD EPYC)."]}}